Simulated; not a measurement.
{"formula": "HfNb2Pd5Pt4", "space_group": "I4/mmm", "property": "plasma frequency and Fermi velocity", "method": {"name": "r²SCAN", "program": "The DFT code and BoltzTraP2 26.3.1", "known_error": "In our tests on 28 metals, its plasma frequencies missed the measured ones by 13% in the median and were mostly too high, most of all in the magnets Fe and FeSn, at 1.7 and 2.6 times the measured."}, "notes": ["BoltzTraP2 interpolated the bands from 273 irreducible k-points. The sums over the Fermi surface are at 300 K, without spin–orbit coupling. The plasma frequency is Drude's, unscreened. All electrons are taken to have one mean free path λ, which isn't calculated. Correlations that make electrons heavier are left out."], "structure": {"cell": {"a": 3.947, "c": 24.061}, "sites": [["Hf", "2a", 0, 0, 0], ["Nb", "4e", 0, 0, 0.3336], ["Pd", "2b", 0, 0, 0.5], ["Pd", "4d", 0, 0.5, 0.25], ["Pd", "4e", 0, 0, 0.1685], ["Pt", "8g", 0, 0.5, 0.0861]], "relaxed_in": "r²SCAN", "starting_structure": "a calculated one, made by putting other elements into a structure from the Materials Project or the Crystallography Open Database and relaxing it with the learned potential PET-OMat"}, "values": {"plasma_frequency_eV": 4.06, "rms_fermi_velocity_1e5_m_per_s": 4.96, "resistivity_times_mean_free_path_1e-16_ohm_m2": 16.2, "lowest_plasma_frequency_eV": 3.05, "highest_plasma_frequency_eV": 4.48, "resistivity_times_mean_free_path_along_best_axis_1e-16_ohm_m2": 13.5, "resistivity_times_mean_free_path_along_worst_axis_1e-16_ohm_m2": 27.4}, "ground_state": {"method": "r²SCAN", "program": "dft", "energy_above_hull_meV_per_atom": 27, "magnetic_order": "none"}, "notes_on_the_results": {"notes": ["The plasma frequency is 4.48 eV in the ab plane and 3.05 along c, with a root mean square of 4.06. On their own k-mesh, these sums have 0.40 states per eV and atom at the Fermi level.", "The resistivity times λ is 13.5 × 10⁻¹⁶ Ω m² in the ab plane and 27.4 along c, with a harmonic mean of 16.2."]}, "run_times": {"this_property": ["r²SCAN single point with band energies (12 atoms, 256 k-points, bands at 51 k-points): 24 s on 4 vCPUs (AMD EPYC).", "r²SCAN single point with band energies, 4 runs (12 atoms, 256 k-points): from 14 s (bands at 119 k-points) to 24 s (bands at 320 k-points) on 16 vCPUs (AMD EPYC), summing to 75 s.", "BoltzTraP2, band interpolation and Boltzmann transport, 3 runs (12 atoms, 10 bands): from 7 s (51 irreducible k-points) to 9 s (119 irreducible k-points) on 4 vCPUs (Intel Xeon), summing to 23 s.", "Together these used 23 vCPU-minutes."]}}